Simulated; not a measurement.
{"formula": "Cu2InGaSe4", "space_group": "I-42m", "property": "Seebeck coefficient against doping and temperature", "of": {"carriers": "electrons"}, "method": {"name": "Boltzmann equation at a constant relaxation time, on r²SCAN's bands with spin–orbit coupling", "program": "The DFT code and BoltzTraP2 26.3.1", "known_error": "In our tests on six undoped semimetals at 300 K, it had the wrong sign in four, and missed the measured coefficients by 9 to 177 μV/K. In later tests with the DFT code on ScAs and WSi₂, whose bands overlap by over 1 eV, it had the right signs, and missed their small coefficients by up to 7 μV/K. In our tests on 18 doped crystals with gaps under 1 eV in r²SCAN, it missed 76 measured coefficients by 24 μV/K in the median, and nine in ten by under 100."}, "notes": ["BoltzTraP2 interpolated the bands from 140 k-points that symmetry leaves distinct, and misses further points near the edges by about 3 meV.", "The undoped values hang on the gap, and the coefficient above all on the assumption that electrons and holes have the same relaxation time.", "Each mass is that of one parabolic band with as many electrons and the same conductivity or Seebeck coefficient. Those are of the electrons alone, and count the undoped crystal's own among them.", "The values without an axis are for grains of all orientations side by side.", "While one sign of carrier conducts, the coefficient depends on how the relaxation time changes with energy, and not on its length. The second set of values has scattering in proportion to the density of states, which in doped crystals missed measurements by more, nearly always falling short, and sometimes had the wrong sign.", "Doping only moves the Fermi level in the static crystal's bands, which is crude at 10²¹ per cm³. Phonon drag and polarons are left out, and whether the crystal can be so doped or so heated isn't calculated.", "The remaining notes are on the crystal's structure and ground state.", "r²SCAN puts Cu's and Ag's filled d levels too high, so such a compound's gap is typically 0.6 to 1.1 eV too narrow, and can close."], "caution": "Some of these results are doubtful; see the notes after them.", "values": {"net_doping_per_cm3": [1e+18, 1e+19, 1e+20, 1e+21], "seebeck_coefficient_microvolt_per_K": {"300 K": [-116, -52, null, null], "600 K": [-95, -100, null, null], "900 K": [-78, -109, -111, null]}, "seebeck_coefficient_with_scattering_by_density_of_states_microvolt_per_K": {"300 K": [-44, -4, null, null], "600 K": [-52, -16, null, null], "900 K": [-43, -28, 20, null]}, "seebeck_coefficient_by_axis_microvolt_per_K": {"a": {"300 K": [-115, -51, null, null], "600 K": [-92, -100, null, null], "900 K": [-75, -109, -115, null]}, "c": {"300 K": [-119, -52, null, null], "600 K": [-102, -100, null, null], "900 K": [-85, -110, -102, null]}}, "conductivity_over_relaxation_time_1e18_per_ohm_m_s": {"300 K": [0.45, 2.4, null, null], "600 K": [1.0, 2.3, null, null], "900 K": [2.3, 2.9, 12, null]}, "conductivity_over_relaxation_time_by_axis_1e18_per_ohm_m_s": {"a": {"300 K": [0.46, 2.4, null, null], "600 K": [1.0, 2.3, null, null], "900 K": [2.3, 2.9, 12, null]}, "c": {"300 K": [0.43, 2.4, null, null], "600 K": [0.99, 2.3, null, null], "900 K": [2.2, 2.8, 11, null]}}, "undoped_seebeck_coefficient_microvolt_per_K": {"300 K": -131, "600 K": -84, "900 K": -73}, "undoped_seebeck_coefficient_with_scattering_by_density_of_states_microvolt_per_K": {"300 K": -108, "600 K": -59, "900 K": -45}, "undoped_seebeck_coefficient_by_axis_microvolt_per_K": {"a": {"300 K": -128, "600 K": -80, "900 K": -70}, "c": {"300 K": -138, "600 K": -92, "900 K": -80}}, "undoped_conductivity_over_relaxation_time_1e18_per_ohm_m_s": {"300 K": 0.18, "600 K": 0.94, "900 K": 2.2}, "undoped_conductivity_over_relaxation_time_by_axis_1e18_per_ohm_m_s": {"a": {"300 K": 0.19, "600 K": 0.95, "900 K": 2.2}, "c": {"300 K": 0.17, "600 K": 0.9, "900 K": 2.1}}, "undoped_carriers_of_each_sign_per_cm3": {"300 K": 3.3e+17, "600 K": 2.9e+18, "900 K": 9.6e+18}, "fermi_level_above_the_conduction_band_bottom_eV": {"300 K": [0.07, 0.23, null, null], "600 K": [0.11, 0.21, null, null], "900 K": [0.17, 0.22, 0.49, null]}, "conductivity_mass_in_electron_masses": {"300 K": [0.066, 0.12, null, null], "600 K": [0.1, 0.13, null, null], "900 K": [0.14, 0.16, 0.25, null]}, "seebeck_mass_in_electron_masses": {"300 K": [0.047, 0.081, null, null], "600 K": [0.069, 0.089, null, null], "900 K": [0.11, 0.12, 0.3, null]}, "highest_power_factor_over_relaxation_time_1e10_W_per_m_K2_s": {"300 K": 1.6, "600 K": 6.7, "900 K": 15}, "doping_at_that_power_factor_per_cm3": {"300 K": 7e+19, "600 K": 9e+19, "900 K": 1e+20}, "seebeck_coefficient_at_that_power_factor_microvolt_per_K": {"300 K": -41, "600 K": -79, "900 K": -110}, "with_a_coefficient_of_at_least_100_microvolt_per_K": {"highest_power_factor_over_relaxation_time_1e10_W_per_m_K2_s": {"300 K": 0.63, "600 K": 2.3}, "doping_at_that_power_factor_per_cm3": {"300 K": 2e+18, "600 K": 1e+19}, "seebeck_coefficient_at_that_power_factor_microvolt_per_K": {"300 K": -100, "600 K": -101}}, "gap_of_these_bands_eV": 0.08}, "structure": {"cell": {"a": 5.708, "c": 11.356}, "sites": [["Cu", "4d", 0, 0.5, 0.25], ["In", "2a", 0, 0, 0], ["Ga", "2b", 0, 0, 0.5], ["Se", "8i", 0.2359, 0.2359, 0.3658]], "relaxed_in": "r²SCAN", "starting_structure": "a calculated one from the Alexandria database"}, "ground_state": {"method": "r²SCAN", "program": "dft", "energy_above_hull_meV_per_atom": 5, "magnetic_order": "none"}, "notes_on_the_results": {"notes": ["The undoped crystal's own electrons and holes change the coefficient by 10 μV/K or more up to 10¹⁸ per cm³ at 600 K and up to 10¹⁹ at 900 K, and the second set's often at heavier doping and lower temperature too. Those values hang on the gap, and on giving electrons and holes the same relaxation time. r²SCAN usually makes a gap too narrow. HSE06 gives these bands a gap of 0.78 eV.", "The bands have a gap of 0.08 eV, against a gap of 0.11 eV without spin–orbit coupling. A narrow gap or an overlap can change much with the method, and these results with it.", "Within 0.3 eV of their bottom, the conduction bands have minima at Γ (one valley).", "A null Seebeck coefficient at one doping is where the Fermi level would lie over 0.5 eV beyond the gap, which wasn't calculated.", "The highest power factor is sought among the dopings of 10¹⁷ to 10²¹ per cm³ that give the coefficient the carriers' own sign, and leave the Fermi level within 0.5 eV of the gap. At 300, 600 and 900 K it is still rising at one of those limits. At 300 and 600 K its coefficient is under 100 μV/K in size, so the carriers' own conduction of heat would leave a poor thermoelectric."]}, "run_times": {"this_property": ["r²SCAN+SOC single point with band energies, 4 runs (8 atoms, 5×5×5 k-mesh): from 12 s (bands at 12 k-points) to 27 s (bands at 76 k-points) on 16 vCPUs (AMD EPYC), summing to 75 s.", "BoltzTraP2, band interpolation and Boltzmann transport (8 atoms, 12 bands, 140 irreducible k-points): 9 s on 4 vCPUs (AMD EPYC).", "BoltzTraP2, band interpolation and search for valleys (8 atoms, 12 bands, 140 irreducible k-points): 8 s on 4 vCPUs (AMD EPYC).", "Together these used 21 vCPU-minutes."]}}